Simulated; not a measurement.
{"formula": "Ti3MoRu", "space_group": "Cmcm", "property": "Bader charges", "method": {"name": "r²SCAN, with Bader's analysis of the density", "program": "our DFT code", "known_error": "In our tests on over 100 crystals, our DFT code's and VASP's mean charges of an element differed by 0.01 e in the median, and by about 0.3 e at most, in perchlorates, where our DFT code's match a calculation with all the electrons."}, "notes": ["Sites are numbered by element in the order of the structure's list, and are given only where an element's atoms differ by 0.05 e or more.", "A Bader charge is not an oxidation state: in a salt it's usually smaller, and in an alloy it also counts how the atoms share the space.", "Our own script averages the atoms' charges, and gives any maximum of the density on a bond between two like atoms of a non-metal or metalloid to those atoms.", "Electrons between the atoms, as in an electride, count as an atom's unless the density has a maximum there."], "caution": "The crystal's structure or ground state is in some doubt; see the notes after the results.", "structure": {"cell": {"a": 4.449, "b": 15.748, "c": 4.447}, "sites": [["Ti", "4c", 0, 0.0603, 0.25], ["Ti", "4c", 0, 0.2498, 0.25], ["Ti", "4c", 0, 0.4387, 0.25], ["Mo", "4c", 0, 0.8514, 0.25], ["Ru", "4c", 0, 0.6501, 0.25]], "relaxed_in": "r²SCAN", "starting_structure": "a calculated one from the Alexandria database"}, "values": {"mean_charges_e": {"Ti": 1.06, "Mo": -1.2, "Ru": -1.99}, "charges_of_unlike_sites_e": {"Ti1": 0.98, "Ti2": 1.27, "Ti3": 0.94}, "mean_basin_volumes_Å3": {"Ti": 11.3, "Mo": 21.2, "Ru": 22.9}}, "ground_state": {"method": "r²SCAN", "program": "our DFT code", "energy_above_hull_meV_per_atom": 48, "magnetic_order": "ferromagnetic", "kind_of_order_is_decided_in_this_method": false}, "notes_on_the_results": {"notes": ["The remaining notes are on the crystal's structure and ground state.", "The magnetic order is undecided, since the lowest states are too close to rank with confidence. DFT often gives a metal weak moments that the real one lacks, so this one's may not be real."]}, "run_times": {"this_property": ["Our DFT code, r²SCAN single point with Bader charges (10 atoms, 576 k-points, spin-polarised): 44 s on 16 vCPUs (AMD EPYC)."]}}